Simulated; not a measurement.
{"formula": "C12H14Cl2I4N2Pb", "space_group": "P2_1/c", "property": "electric field gradients and quadrupole couplings", "method": {"name": "r²SCAN+rVV10", "program": "dft", "known_error": "In our tests on 74 crystals, 83 quadrupole couplings of various elements lay typically 10% from the measured ones, and within 25% four times in five, though small ones can be far off."}, "notes": ["The gradients are for atoms at rest. Vzz is the tensor's principal value of largest size. A coupling is the size of eQVzz/h, for the isotope's tabulated quadrupole moment Q (Stone, IAEA, INDC(NDS)-0833, 2021). A site's number counts its element's sites in the structure's order.", "Spin–orbit coupling is left out, which can move the gradients at and beside Pb and I. In our tests it moved some heavy elements' by next to nothing, and Bi's in Bi₂Se₃ by over half.", "We haven't compared a gradient at Pb with measurement, so the known error doesn't cover it.", "Our tests had no ²H, and no ¹⁴N in a molecule. Where water or a CH₃, NH₃ or NH₄ group turns, a measured coupling is an average, and can be far smaller.", "The remaining notes are on the crystal's structure and ground state.", "Without spin–orbit coupling, the gap in r²SCAN+rVV10 of a halide of Tl or Pb is typically about 10% too narrow.", "With spin–orbit coupling a gap in r²SCAN+rVV10 is usually too narrow, so it needn't be nearer the real one than the gap without."], "caution": "Some of these results are doubtful; see the notes after them.", "structure": {"cell": {"a": 15.25, "b": 8.019, "c": 9.043, "beta": 99.7}, "sites": [["N", "4e", 0.1854, -0.0057, 0.4649], ["H", "4e", 0.1355, 0.0622, 0.5013], ["H", "4e", 0.1729, 0.6309, 0.9834], ["H", "4e", 0.1816, 0.0087, 0.3504], ["H", "4e", 0.2404, 0.5438, 0.2577], ["H", "4e", 0.3213, 0.1267, 0.3507], ["H", "4e", 0.3918, 0.0089, 0.8968], ["H", "4e", 0.4732, 0.1824, 0.4913], ["Pb", "2a", 0, 0, 0], ["C", "4e", 0.2735, 0.0378, 0.5469], ["C", "4e", 0.2913, 0.0059, 0.6996], ["C", "4e", 0.3369, 0.1027, 0.4702], ["C", "4e", 0.3761, 0.0358, 0.7779], ["C", "4e", 0.4218, 0.1335, 0.5484], ["C", "4e", 0.4406, 0.0973, 0.7006], ["I", "4e", 0.0401, 0.1692, 0.6961], ["I", "4e", 0.208, 0.5731, 0.5798], ["Cl", "4e", 0.4512, 0.6236, 0.7052]], "relaxed_in": "r²SCAN+rVV10", "starting_structure": "a measured one from the Crystallography Open Database"}, "values": {"sites": {"N": {"Vzz_1e21_V_per_m2": 1.8, "asymmetry": 0.25, "isotope": "14N", "quadrupole_coupling_size_MHz": 0.888, "highest_NQR_line_MHz": 0.721}, "H1": {"Vzz_1e21_V_per_m2": 2.86, "asymmetry": 0.03, "isotope": "2H", "quadrupole_coupling_size_MHz": 0.197, "highest_NQR_line_MHz": 0.149}, "H2": {"Vzz_1e21_V_per_m2": 2.64, "asymmetry": 0.02, "isotope": "2H", "quadrupole_coupling_size_MHz": 0.183, "highest_NQR_line_MHz": 0.138}, "H3": {"Vzz_1e21_V_per_m2": 2.83, "asymmetry": 0.05, "isotope": "2H", "quadrupole_coupling_size_MHz": 0.195, "highest_NQR_line_MHz": 0.149}, "H4": {"Vzz_1e21_V_per_m2": 2.8, "asymmetry": 0.08, "isotope": "2H", "quadrupole_coupling_size_MHz": 0.194, "highest_NQR_line_MHz": 0.149}, "H5": {"Vzz_1e21_V_per_m2": 2.81, "asymmetry": 0.08, "isotope": "2H", "quadrupole_coupling_size_MHz": 0.194, "highest_NQR_line_MHz": 0.15}, "H6": {"Vzz_1e21_V_per_m2": 2.85, "asymmetry": 0.06, "isotope": "2H", "quadrupole_coupling_size_MHz": 0.197, "highest_NQR_line_MHz": 0.151}, "H7": {"Vzz_1e21_V_per_m2": 2.84, "asymmetry": 0.07, "isotope": "2H", "quadrupole_coupling_size_MHz": 0.196, "highest_NQR_line_MHz": 0.151}, "Pb": {"Vzz_1e21_V_per_m2": -11.1, "asymmetry": 0.74}, "C1": {"Vzz_1e21_V_per_m2": -3.13, "asymmetry": 0.85}, "C2": {"Vzz_1e21_V_per_m2": 2.91, "asymmetry": 0.18}, "C3": {"Vzz_1e21_V_per_m2": 2.81, "asymmetry": 0.14}, "C4": {"Vzz_1e21_V_per_m2": 2.59, "asymmetry": 0.22}, "C5": {"Vzz_1e21_V_per_m2": 2.55, "asymmetry": 0.21}, "C6": {"Vzz_1e21_V_per_m2": -3.54, "asymmetry": 0.59}, "I1": {"Vzz_1e21_V_per_m2": 26.4, "asymmetry": 0.43, "isotope": "127I", "quadrupole_coupling_size_MHz": 439, "highest_NQR_line_MHz": 127}, "I2": {"Vzz_1e21_V_per_m2": 13.2, "asymmetry": 0.81, "isotope": "127I", "quadrupole_coupling_size_MHz": 220, "highest_NQR_line_MHz": 60.0}, "Cl": {"Vzz_1e21_V_per_m2": 35.0, "asymmetry": 0.13, "Vzz_axis": "towards a neighbouring C", "isotope": "35Cl", "quadrupole_coupling_size_MHz": 69.1, "highest_NQR_line_MHz": 34.7}}}, "ground_state": {"method": "r²SCAN+rVV10", "program": "dft", "energy_above_hull_meV_per_atom": 164, "magnetic_order": "none"}, "notes_on_the_results": {"notes": ["Among the atoms of Cl, Vzz lies along 2 different directions.", "By Löwdin's projections, Cl's p orbital along the axis of Vzz holds 1.27 electrons, and the two across it 1.94 each on average. These counts move charge from anions to cations, so they compare only between sites with like neighbours, and to about 0.03 electron. In our tests such counts followed large changes of a gradient, but not always those of about 10%.", "Where the asymmetry is near 1, Vzz's sign and axis say little.", "The remaining notes are on the crystal's structure and ground state.", "The ground state's band edges weren't searched for again with spin–orbit coupling, so its gap with that may be too wide."]}, "run_times": {"this_property": ["r²SCAN+rVV10 single point with electric field gradients (70 atoms, 36 k-points): 28 s on 16 vCPUs (AMD EPYC).", "r²SCAN+rVV10 single point (70 atoms, 36 k-points): 55 s on 16 vCPUs (AMD EPYC).", "Together these used 22 vCPU-minutes."]}}